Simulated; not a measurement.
{"material": "amorphous W₅₆N₃₉Zr₅", "nominal_atomic_percent": {"N": 39.0, "W": 56.0, "Zr": 5.0}, "how_its_cells_were_made": "The learned potential PET-MAD-S 1.6 cooled 6 melts of about 100 atoms (starting temperature 4100 to 4500 K) at 90 to 98 K/ps, with its pressure corrected to DFT's, to 45% of their starting temperature, and then to 300 K in a few ps. VASP, in r²SCAN at one k-point, without spin, then relaxed each glass's atoms and volume at 0 K. Springs keep nitrogen atoms from pairing while a cell is hot, so a real melt might lose that nitrogen as gas. So fast a quench leaves more disorder than a real glass has, and the composition may really crystallise or unmix.", "cell": "Number 6 of 6. One cell's values scatter about the glass's.", "atoms_in_the_cell": {"N": 40, "W": 57, "Zr": 5}, "structure": {"method": "A learned potential's quench, relaxed in r²SCAN by VASP.", "cubic_cell_side_angstrom": 11.025, "positions_angstrom": {"N": [[9.0, 8.05, 8.68], [2.41, 0.14, 3.23], [4.89, 10.11, 4.53], [10.91, 1.34, 5.76], [9.94, 4.88, 6.55], [9.22, 2.29, 3.9], [1.05, 2.47, 9.6], [9.34, 7.04, 5.21], [2.9, 7.22, 8.88], [7.21, 1.02, 5.47], [10.76, 9.85, 10.01], [2.48, 9.84, 10.26], [5.61, 7.33, 4.34], [2.22, 2.4, 6.38], [0.23, 7.47, 0.74], [4.99, 5.28, 2.89], [0.3, 5.29, 2.64], [0.39, 6.92, 7.74], [9.63, 2.42, 7.91], [0.06, 4.84, 9.01], [2.48, 5.79, 0.16], [1.5, 7.53, 3.93], [4.03, 10.94, 1.11], [3.84, 2.04, 4.65], [7.92, 9.1, 4.63], [9.73, 4.21, 0.46], [1.08, 4.53, 5.11], [10.92, 10.06, 2.88], [8.38, 10.84, 9.06], [6.92, 9.11, 7.37], [2.94, 8.35, 1.58], [0.93, 2.37, 3.07], [3.28, 3.4, 2.43], [6.69, 2.9, 2.24], [0.6, 0.7, 0.64], [2.78, 4.54, 7.76], [5.41, 8.56, 9.63], [9.21, 7.42, 2.6], [4.04, 2.27, 0.06], [9.8, 9.96, 6.82]], "W": [[1.82, 1.32, 4.73], [8.03, 5.52, 6.18], [5.5, 5.28, 4.95], [7.97, 10.71, 1.29], [7.64, 7.02, 3.96], [5.83, 7.67, 6.32], [3.62, 8.0, 10.7], [3.68, 6.44, 7.03], [1.79, 6.68, 1.93], [5.55, 1.3, 1.22], [10.19, 3.28, 9.86], [3.93, 0.31, 10.1], [0.64, 2.09, 7.6], [6.64, 5.06, 1.74], [2.53, 9.13, 8.35], [7.8, 3.23, 8.59], [9.45, 6.02, 8.44], [8.63, 8.32, 6.6], [1.3, 7.65, 6.02], [9.55, 0.47, 10.52], [5.22, 10.1, 8.03], [8.09, 2.71, 0.65], [9.15, 9.26, 3.07], [5.04, 3.16, 3.54], [10.91, 8.81, 8.14], [7.37, 1.4, 3.49], [3.91, 9.81, 2.77], [6.81, 3.03, 5.95], [3.96, 3.48, 6.4], [1.17, 0.36, 9.61], [3.49, 7.3, 4.48], [8.09, 5.35, 10.53], [7.37, 9.13, 9.52], [5.66, 9.59, 0.53], [8.15, 4.02, 3.75], [1.4, 9.55, 4.03], [6.49, 9.93, 3.32], [9.73, 8.04, 10.6], [3.71, 5.37, 9.52], [5.4, 1.99, 8.05], [1.68, 4.13, 3.36], [5.18, 0.85, 5.43], [6.78, 0.8, 9.94], [3.53, 9.54, 5.89], [10.33, 5.44, 4.55], [9.7, 3.0, 5.81], [3.04, 2.73, 9.4], [6.14, 5.22, 8.02], [0.73, 10.54, 6.36], [3.02, 0.77, 7.36], [9.39, 5.6, 1.91], [5.64, 3.6, 10.45], [3.87, 4.91, 1.26], [5.83, 6.66, 10.56], [4.76, 7.3, 2.16], [7.65, 7.82, 1.16], [0.9, 5.11, 7.07]], "Zr": [[0.99, 9.51, 0.84], [2.44, 1.53, 1.56], [10.33, 1.12, 2.4], [8.48, 0.62, 7.1], [0.99, 6.5, 9.88]]}}, "density": {"method": "The volume that VASP's r²SCAN gave after the learned potential's quench.", "known_error": "Against 31 measured amorphous metals it was 3% high on average, and its root-mean-square error in a change was 9%.", "g_per_cm3": 14.2}, "resistivity": {"method": "Calculated by the Kubo–Greenwood formula, in r²SCAN without spin, by our plane-wave PAW DFT code, at 500 eV on a shifted 3×3×3 mesh. The formula's delta function is broadened to a half-width of 0.1 eV at 1/e of its height. The conductivity is averaged over the axes. The structure is VASP's relaxed one, with no thermal motion, so the temperature enters only by the Fermi function. Spin–orbit coupling, localisation beyond the cell, and a real sample's impurities, voids and surfaces are left out.", "known_error": "It narrowly missed our bar on 93 measured amorphous metals with under 40% of Mn, Fe and Co. It was about 10% low on average, and the root-mean-square error of the logarithm was 26% (32% among films), against 53% for one constant. By a split made afterwards, the 71 that are based on transition metals give 21% against 28%, with 83% of clearly different pairs in the right order, where our bar is 85%. All ten that measure over 300 µΩ cm came out at 0.4 to 0.7 of that. Only one of the 93 held nitrogen, and none was a boride or phosphide of an early transition metal.", "cautions": ["Some of these results are doubtful; see the notes after them."], "at_300_k_microohm_cm": 284.0, "at_other_broadenings_microohm_cm": {"0.05 eV": 345.0, "0.2 eV": 256.0, "0.4 eV": 235.0}, "notes_on_the_results": {"cautions": ["In this cell, the program found no broadening at which the conductivity is level at 300 K.", "Halving or doubling the broadening changes it by over a fifth, so it isn't converged.", "The ten checked alloys that were calculated at over 200 µΩ cm came out at 0.5 to 1.4 of their measured values, and mostly too low."]}}, "density_of_states": {"method": "Our sums over the same levels, in r²SCAN without spin, by our plane-wave PAW DFT code, each broadened by exp(−x²/s²) with s = 0.15 eV, and counting both spins.", "known_error": "It wasn't checked against measurements. A measured Sommerfeld coefficient is larger than the bare one, by the electrons' coupling to vibrations and spins.", "at_the_fermi_level_per_ev_and_atom": 0.41}, "run_times": ["r²SCAN ground state and Kubo–Greenwood sums in our DFT code (102 atoms): 169 s on 16 vCPUs (AMD EPYC)."]}